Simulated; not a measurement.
{"formula": "LiTaOsSi", "space_group": "F-43m", "property": "effective masses", "method": {"name": "r²SCAN without spin–orbit coupling or phonons, as the bare bands' conductivity masses, averaged over each edge's carriers at 300 K", "program": "The DFT code and BoltzTraP2 26.3.1", "known_error": "We have no test on the edges of a gap that may lie between d levels, whose masses depend strongly on the functional."}, "notes": ["The distance to the next band is the least at one k-point, among the states within 0.1 eV of the edge.", "Spin–orbit coupling on its heavy atoms can change the masses markedly.", "Spin–orbit coupling splits a degenerate valence top, and in our tests on nine cubic crystals made the holes' density-of-states mass 1.8 times lighter.", "The remaining notes are on the crystal's structure and ground state.", "In an intermetallic compound, boride, carbide or silicide of a transition metal, the gap in r²SCAN can be too wide as well as too narrow."], "values": {"electron_mass_mₑ": 0.34, "electron_density_of_states_mass_mₑ": 0.7, "effective_density_of_conduction_states_at_300_K_per_cm3": 1.5e+19, "conduction_bottom_at": "X", "distance_to_the_next_conduction_band_eV": 1.76, "hole_mass_mₑ": 0.53, "hole_density_of_states_mass_mₑ": 2.1, "effective_density_of_valence_states_at_300_K_per_cm3": 7.9e+19, "valence_top_at": "L", "distance_to_the_next_valence_band_eV": 0.0}, "structure": {"cell": {"a": 6.042}, "sites": [["Li", "4a", 0, 0, 0], ["Ta", "4c", 0.25, 0.25, 0.25], ["Os", "4b", 0.5, 0.5, 0.5], ["Si", "4d", 0.75, 0.75, 0.75]], "relaxed_in": "r²SCAN", "starting_structure": "a calculated one from the Open Quantum Materials Database"}, "ground_state": {"method": "r²SCAN", "program": "dft", "energy_above_hull_meV_per_atom": 0, "magnetic_order": "none"}, "notes_on_the_results": {"notes": ["Two bands meet at the valence top, to within 5 meV."]}, "run_times": {"this_property": ["r²SCAN single point with band energies, 6 runs (4 atoms, 432 k-points): from 5 s (bands at 45 k-points) to 14 s (bands at 320 k-points) on 4 vCPUs (Intel Xeon), summing to 54 s.", "BoltzTraP2, band interpolation and Boltzmann transport (4 atoms, 3 bands, 423 irreducible k-points): 29 s on 4 vCPUs (Intel Xeon).", "Together these used 5.5 vCPU-minutes."]}}